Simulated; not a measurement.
{"formula": "Ba5Ta4O15", "space_group": "P-3m1", "property": "relaxed structure and ground state", "method": {"name": "optB86b-vdW", "program": "VASP 6.6.1", "in_general": "The crystal is relaxed with density functional theory in VASP, a plane-wave PAW code, using optB86b-vdW, a nonlocal van der Waals functional, with spin. DFT starts from a learned potential's guess (PET-MAD or PET-OMat) where that lies near the starting structure, and from the starting structure too where the guess goes far. A few collinear magnetic orders are tried wherever a moment survives, and the relaxation keeps the starting symmetry unless such an order lowers it. All this is at 0 K, for perfectly ordered crystals, without zero-point energy, spin–orbit coupling or a Hubbard U. VASP gives the energies, forces and stresses, and our own optimiser moves the atoms and the cell, with the stress corrected for the finite cutoff."}, "values": {"volume_Å3_per_atom": 14.32, "density_g_per_cm3": 7.97, "formation_energy_eV_per_atom": -3.253, "band_gap_eV": 3.08, "least_direct_gap_eV": 3.1, "magnetic_order": "none"}, "structure": {"cell": {"a": 5.796, "c": 11.816}, "sites": [["Ba", "1a", 0, 0, 0], ["Ba", "2d", "1/3", "2/3", 0.2122], ["Ba", "2d", "1/3", "2/3", 0.5688], ["Ta", "2c", 0, 0, 0.3148], ["Ta", "2d", "1/3", "2/3", 0.896], ["O", "3e", 0.5, 0, 0], ["O", "6i", 0.1646, 0.8354, 0.3875], ["O", "6i", 0.1681, 0.8319, 0.8085]], "relaxed_in": "optB86b-vdW", "starting_structure": "a measured one from the Crystallography Open Database", "before_relaxation": {"space_group": "P-3m1", "cell": {"a": 5.789, "c": 11.82}, "sites": [["Ba", "1a", 0, 0, 0], ["Ba", "2d", "1/3", "2/3", 0.2128], ["Ba", "2d", "1/3", "2/3", 0.5696], ["Ta", "2c", 0, 0, 0.3141], ["Ta", "2d", "1/3", "2/3", 0.8971], ["O", "3e", 0.5, 0, 0], ["O", "6i", 0.1641, 0.8359, 0.3841], ["O", "6i", 0.1679, 0.8321, 0.8078]]}}, "measured": ["Measured at 298 K: a = 5.789 Å and c = 11.820 Å (Hojamberdiev et al., Dalton Transactions, 2016; COD 7039792). The relaxed volume is 0.2% larger. In the measured cell, the relaxed fractional coordinates put every atom within 0.04 Å of its measured place."], "notes_on_the_results": {"notes": ["Relaxed Ba₅Ta₄O₁₅: space group P-3m1, 24 atoms in the primitive cell, 14.32 Å³ per atom, 7.97 g/cm³", "Neighbours: Ba1 and Ba2 have 12 O at 2.68 to 3.01 Å [BaO₁₂ cuboctahedron]. Ba3 has 12 O (3 at 2.73, 6 at 2.94 and 3 at 3.28 Å) [BaO₁₂ anticuboctahedron]. Ta1 has 6 O (3 at 1.86 and 3 at 2.23 Å) [TaO₆ octahedron, uneven bonds, angles 82 to 100°]. Ta2 has 6 O (3 at 1.95 and 3 at 2.08 Å) [TaO₆ octahedron, angles 88 to 95°]. O1 has 2 Ta at 2.08 Å (180° apart) and 4 Ba (2 at 2.90 and 2 at 3.01 Å). O2 has 1 Ta at 1.86 Å and 4 Ba (1 at 2.68, 1 at 2.73 and 2 at 2.94 Å). O3 has 2 Ta at 1.95 and 2.23 Å (171° apart) and 4 Ba (1 at 2.82, 2 at 2.91 and 1 at 3.28 Å). The shortest Ba–Ta distance is 3.56 Å and Ba–Ba 3.72 Å.", "Formation energy: −3.253 eV per atom, from bcc Ba (space group Im-3m), bcc Ta (space group Im-3m) and O₂ molecules.", "Magnetism: no moments survive from a start with parallel spins.", "Band gap (optB86b-vdW): 3.08 eV, indirect, from A to Γ. At their nearest, the two edges' k-points lie 0.27 Å⁻¹ apart. The least direct gap is 3.10 eV, at A."]}, "run_times": {"this_calculation": ["VASP, optB86b-vdW single point, 2 runs (24 atoms): 94 s (36 k-points, spin-polarised, light settings) and 2.4 min (75 k-points) on 32 vCPUs.", "The learned potential PET-OMat, finite-difference Hessian to precondition DFT's relaxation (24 atoms): 11 s on 4 vCPUs (Intel Xeon).", "VASP, optB86b-vdW relaxation (24 atoms, 36 k-points, 3 steps): 3.8 min on 32 vCPUs (Intel Xeon).", "VASP, optB86b-vdW single point with band energies (24 atoms, 36 k-points, bands at 56 k-points): 3.8 min on 32 vCPUs (Intel Xeon).", "Together these used 6.2 vCPU-hours."]}}